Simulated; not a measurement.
{"formula": "Y2RuGa8", "space_group": "P4/mmm", "property": "Bader charges", "method": {"name": "r²SCAN, with Bader's analysis of the density", "program": "our DFT code", "known_error": "In our tests on over 100 crystals, our DFT code's and VASP's mean charges of an element differed by 0.01 e in the median, and by about 0.3 e at most, in perchlorates, where our DFT code's match a calculation with all the electrons."}, "notes": ["Sites are numbered by element in the order of the structure's list, and are given only where an element's atoms differ by 0.05 e or more.", "A Bader charge is not an oxidation state: in a salt it's usually smaller, and in an alloy it also counts how the atoms share the space.", "Our own script averages the atoms' charges, and gives any maximum of the density on a bond between two like atoms of a non-metal or metalloid to those atoms.", "Electrons between the atoms, as in an electride, count as an atom's unless the density has a maximum there."], "values": {"mean_charges_e": {"Y": 1.5, "Ru": -0.99, "Ga": -0.25}, "charges_of_unlike_sites_e": {"Ga1": -0.49, "Ga2": -0.55, "Ga3": 0.02}, "mean_basin_volumes_Å3": {"Y": 15.1, "Ru": 19.6, "Ga": 19.1}}, "structure": {"cell": {"a": 4.259, "c": 11.164}, "sites": [["Y", "2g", 0, 0, 0.3081], ["Ru", "1a", 0, 0, 0], ["Ga", "2e", 0, 0.5, 0.5], ["Ga", "2h", 0.5, 0.5, 0.3051], ["Ga", "4i", 0, 0.5, 0.1199]], "relaxed_in": "r²SCAN", "starting_structure": "a calculated one from the Alexandria database"}, "ground_state": {"method": "r²SCAN", "program": "our DFT code", "energy_above_hull_meV_per_atom": 45, "magnetic_order": "none"}, "run_times": {"this_property": ["Our DFT code, r²SCAN single point with Bader charges (11 atoms, 432 k-points): 29 s on 4 vCPUs (AMD EPYC)."]}}